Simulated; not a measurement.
{"fragment": "CH3", "formula": "CH3", "covered_by": "N(CH3)2*, 5 in the cell, or 4.3 a nm²", "face": "Al₃Sc(111)", "about": "Part of a network of reactions for the thermal atomic layer deposition of Al3Sc on itself. The slab was cut from the crystal at rev-vdW-DF2's lattice (a = 4.094 Å), and is 7.3 Å thick, with its lowest 50% of atoms held and Al and Sc outermost. In rev-vdW-DF2 it had the lowest surface energy of 9 endings of 5 low-index faces that aren't polar, each in its smallest cell, at chemical potentials midway between those of the film's equilibria with its two neighbouring solids. In rev-vdW-DF2's tests of this slab with Cl, CO and an adatom, a finer k-mesh than the energies' moved an energy of adsorption by up to 0.03 eV (2.3%), a wider cell (where the site was the same) by 0.04 eV (2.8%), and more held layers by 0.11 eV (7.6%), where the percentages are of those energies' mean size.", "method": "Plane-wave PAW DFT in our DFT code. rev-vdW-DF2 made the structures and vibrations, from starts that learned potentials proposed, and r²SCAN+rVV10, optB88-vdW and RPBE are single points on those structures. optB88-vdW is close kin to rev-vdW-DF2, so their agreement shows little. RPBE has no dispersion, so it binds large fragments too weakly, to the slab and to each other. A star marks what is adsorbed. Energies are electronic, with no zero-point energy unless they say so. PET-MAD ran with D3 dispersion. The slab is Al48Sc16, with its lowest 32 atoms held, in a cell of 1.16 nm² by 25 Å, with a dipole correction. Its k-mesh is 2×2 shifted for structures and 3×3 shifted for energies, which are extrapolated from a Gaussian smearing of 0.2 eV. Each energy had a search for lower electronic states. rev-vdW-DF2's also tested for a magnet, and the other methods have spin only where it found one. In a bond or a structure the slab's atoms are marked (s) and the layer's (l), and z is from the slab's highest atom under the layer alone. Atoms count as bonded within 1.22 times the sum of their covalent radii plus 0.1 Å, and hollows of different stacking aren't told apart. Wavenumbers are with the slab held still, so by the reduced mass the stretch of a bond to one of its atoms is too low, by up to about half where that atom is much the lighter. The layer is held still too, so the stretch of a heavy atom's bond to one of its light atoms can be several times too low. The layer's copies are spectators, and whatever the equation names is added to them. Every structure has that same count, which stay whole on the slab but are arranged anew, and its energy is taken against the layer alone, as its own search arranged it, which needn't be the lowest way. What is added can squeeze the spectators into the rest of a small cell, which can cost more than on a wide face at this coverage. Only a metal atom that is added, bare or in a complex, may bond to spectators, and not if one of its ligands is their like. Any other bond to one counts as another species, and so as another step. Whether such a layer would form, or last at a process's temperature, isn't tested here.", "the_layer_alone_in_rev-vdW-DF2": {"copies_by_their_bonds": {"N to 1 Al and 1 Sc": 4, "N to 1 Sc": 1}}, "known_errors": ["Against 9 binding energies of H, O and small molecules on Ru, Rh and Ir, derived from measurements, the mean absolute error was 0.33 eV (29% of the mean size) in rev-vdW-DF2, 0.49 (43%) in r²SCAN+rVV10, 0.33 (29%) in optB88-vdW and 0.29 (25%) in RPBE. In rev-vdW-DF2, all of them were too strong. RPBE's error is mostly that of NH₃ and two alkanes, which it binds too weakly or not at all. In rev-vdW-DF2, 7 differences between them of over 0.2 eV (0.61 on average) were 25% off, and 100% had the right sign. So rev-vdW-DF2 missed our pass mark (0.2 eV and 25%, with differences under 50% off and 85% right in sign). Trends between faces are barely tested. No measured case had a halogen, a precursor or a large ligand, or was on Mo or a compound.", "That check is of clean faces. Among spectators only two values were checked, water's binding among O on Ru and CO's barrier to burning among O on Rh (with 0.44 of a layer, against the measured 0.5), and the mean absolute error was 0.18 eV (20% of the mean size) in rev-vdW-DF2, 0.33 (37%) in r²SCAN+rVV10, 0.18 (21%) in optB88-vdW and 0.27 (30%) in RPBE. These are too few for a pass.", "A lower arrangement may exist. A fragment that is no step's reactant has seldom had such a start.", "Of 161 random states and tops on covered faces, a search twice as long from another seed found one lower by over 0.1 eV for 29 (18%), by 1.12 eV at most, and only a higher one for 25. It found one for 1 of the 2 that had none.", "In 14 random cases with no spin in the narrower cells, VASP's r²SCAN+rVV10 gave the saddles' heights over their two ends within 0.008 eV of this program's on average (1.0% of their mean size), and 0.04 eV at worst."], "search": "The learned potential PET-MAD relaxed 64 starts, and then 32 changes to the lowest. Some were set aside, as a spectator broke up (12 starts). Another learned potential relaxed the lowest again. DFT relaxed 5 of the proposed structures.", "reaction": "CH3(g) → CH3*", "its_energy_eV": {"covered": {"rev-vdW-DF2": -1.82, "r²SCAN+rVV10": -1.62, "optB88-vdW": -1.84, "RPBE": -1.3, "range": "0.54 eV, 33% of their mean size (0.22 eV without RPBE)", "signs": "agree"}, "clean": {"rev-vdW-DF2": -2.17, "r²SCAN+rVV10": -2.07, "optB88-vdW": -2.15, "RPBE": -1.66}}, "rise_from_the_clean_face_eV": {"rev-vdW-DF2": 0.35, "r²SCAN+rVV10": 0.45, "optB88-vdW": 0.3, "RPBE": 0.36, "range": "0.15 eV, 41% of their mean size (0.15 eV without RPBE)", "signs": "agree"}, "in_rev-vdW-DF2": {"bonded": "C to 1 Al and 1 Sc; H to 1 Sc", "bonded_on_the_clean_face": "C to 1 Al and 1 Sc; H to 1 Sc", "bonds_to_the_slab_Å": {"C1–Al(s)": [2.08], "C1–Sc(s)": [2.69], "H3–Sc(s)": [2.25]}, "own_bonds_Å": {"C1–H2": 1.1, "C1–H3": 1.11, "C1–H4": 1.1}, "bader_charge_e": -0.75, "bader_charges_e": {"C1": -0.7, "H2": 0.01, "H3": -0.06, "H4": -0.0}, "work_function_eV": {"the_layer_alone": 3.33, "with_it": 3.46}, "wavenumbers_cm-1": "161 200 228 405 595 654 1207 1342 1412 2837 2943 2992", "to_the_nearest_spectators_Å": ["H2–H(l) 2.09", "H3–H(l) 2.18", "H4–H(l) 2.28"], "structure_Å": "C1 0.00 0.00 1.63; H2 -0.47 0.80 2.22; H3 -0.62 -0.90 1.86; H4 0.99 -0.19 2.07; Sc(s) -1.11 -1.61 -0.22; Al(s) 0.26 0.91 -0.22; H(l) -1.98 2.25 2.25; H(l) -0.41 -2.75 2.99; H(l) 1.87 -2.29 1.85"}, "run_times": ["a search for a fragment's layers with the learned potential PET-MAD (172 atoms): 4,775 s on 16 vCPUs (AMD EPYC).", "anneals by molecular dynamics, and relaxations with a learned potential, and not DFT (109 atoms): 135 s on one shared H100.", "relaxations with a learned potential, and not DFT, 2 runs (109 to 113 atoms): 2 s each on one shared H100.", "rev-vdW-DF2 relaxation of a slab in our DFT code, 10 runs (109 to 113 atoms): 50 to 184 s each on 16 vCPUs (AMD EPYC, Intel Xeon).", "rev-vdW-DF2 single point on a slab in our DFT code, with a search for lower electronic states, 3 runs (109 to 113 atoms): 21 to 265 s each on 16 vCPUs (AMD EPYC).", "a search for a fragment's poses with the learned potential PET-MAD (68 atoms): 112 s on 16 vCPUs (AMD EPYC).", "a search for a fragment's poses among spectators with the learned potential PET-MAD (113 atoms): 367 s on 16 vCPUs (AMD EPYC).", "r²SCAN+rVV10 single point on a slab in our DFT code, with a search for lower electronic states, 2 runs (109 to 113 atoms): 98 to 140 s each on 16 vCPUs (AMD EPYC).", "optB88-vdW single point on a slab in our DFT code, with a search for lower electronic states, 2 runs (109 to 113 atoms): 45 to 48 s each on 16 vCPUs (AMD EPYC, Intel Xeon).", "RPBE single point on a slab in our DFT code, with a search for lower electronic states, 2 runs (109 to 113 atoms): 25 to 31 s each on 16 vCPUs (AMD EPYC).", "rev-vdW-DF2 force constants of an adsorbate by finite differences in our DFT code (113 atoms): 273 s on 16 vCPUs (AMD EPYC)."]}